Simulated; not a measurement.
{"formula": "Y6Ge3SeS2", "space_group": "C2/m", "property": "electric field gradients and quadrupole couplings", "method": {"name": "r²SCAN", "program": "dft", "known_error": "In our tests on 74 crystals, 83 quadrupole couplings of various elements lay typically 10% from the measured ones, and within 25% four times in five, though small ones can be far off."}, "notes": ["The gradients are for atoms at rest. Vzz is the tensor's principal value of largest size. A coupling is the size of eQVzz/h, for the isotope's tabulated quadrupole moment Q (Stone, IAEA, INDC(NDS)-0833, 2021). A site's number counts its element's sites in the structure's order."], "caution": "Some of these results are doubtful; see the notes after them.", "values": {"sites": {"Y1": {"Vzz_1e21_V_per_m2": 0.84, "asymmetry": 0.04}, "Y2": {"Vzz_1e21_V_per_m2": 0.93, "asymmetry": 0.87}, "Y3": {"Vzz_1e21_V_per_m2": 1.06, "asymmetry": 0.4}, "Ge1": {"Vzz_1e21_V_per_m2": 0.84, "asymmetry": 0.05, "isotope": "73Ge", "quadrupole_coupling_size_MHz": 3.98, "highest_NQR_line_MHz": 0.663}, "Ge2": {"Vzz_1e21_V_per_m2": 0.59, "asymmetry": 0.66, "isotope": "73Ge", "quadrupole_coupling_size_MHz": 2.8, "highest_NQR_line_MHz": 0.449}, "Se": {"Vzz_1e21_V_per_m2": -3.62, "asymmetry": 0.32}, "S": {"Vzz_1e21_V_per_m2": -1.61, "asymmetry": 0.17, "Vzz_axis": "at 55° to its shortest bond (to Y)", "isotope": "33S", "quadrupole_coupling_size_MHz": 2.71, "highest_NQR_line_MHz": 1.36}}}, "structure": {"cell": {"a": 17.829, "b": 4.079, "c": 8.185, "beta": 103.49}, "sites": [["Y", "4i", 0.1659, 0, 0.0858], ["Y", "4i", 0.1703, 0, 0.5819], ["Y", "4i", 0.5005, 0, 0.2414], ["Ge", "2a", 0, 0, 0], ["Ge", "4i", 0.334, 0, 0.6677], ["Se", "2c", 0, 0, 0.5], ["S", "4i", 0.3327, 0, 0.1659]], "relaxed_in": "r²SCAN", "starting_structure": "a calculated one from the Alexandria database"}, "ground_state": {"method": "r²SCAN", "program": "dft", "energy_above_hull_meV_per_atom": 34, "magnetic_order": "none"}, "notes_on_the_results": {"notes": ["By Löwdin's projections, S's p orbital along the axis of Vzz holds 1.61 electrons, and the two across it 1.60 each on average. These counts move charge from anions to cations, so they compare only between sites with like neighbours, and to about 0.03 electron. In our tests an imbalance of under 0.2 electron followed the gradient poorly.", "At Y1, Y2, Y3, Ge1, Ge2 and Se, a coarser mesh of k-points may change the gradient by up to a quarter, or by 0.04 × 10²¹ V/m² where it is small.", "Where the asymmetry is near 1, Vzz's sign and axis say little."]}, "run_times": {"this_property": ["r²SCAN single point with electric field gradients, 2 runs (12 atoms): 12 s (288 k-points) and 23 s (756 k-points) on 16 vCPUs (AMD EPYC).", "r²SCAN single point (12 atoms, 288 k-points): 12 s on 16 vCPUs (AMD EPYC).", "Together these used 13 vCPU-minutes."]}}